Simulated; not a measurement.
{"formula": "TaFePt2", "space_group": "P4/mmm", "property": "magnetic ground state among collinear orders", "method": {"name": "r²SCAN", "program": "dft", "known_error": "On metals of V to Ni other than oxides and halides in our tests, it told rightly whether a magnet has a net moment or is an antiferromagnet in 82 of 96, made strong magnets' net moments 14% too large on average, and gave moments to 13 of 22 that have no magnetic order. Its competing phases and elements may have used any of our builds. Put on one zero, their energies agreed within 0.13 meV per atom in nine of ten, but about one magnetic run in fifty ended in another state."}, "notes": ["The moments are spins alone, and a site's is that within a sphere whose radius is about 0.4 of its atom's shortest bond.", "The values with spin–orbit coupling rest on a further run, with no atom moved and the spins started along c. All the others leave it out.", "r²SCAN puts the magnetic metals Cr, Fe and Co too low in energy beside many of their compounds, so one that has been made can seem unstable, most of all where that element is among its competing phases.", "Plain r²SCAN's moments in the antiferromagnetic metals that we tested were about right where the measured ones are large, but 1 to 2 μB too high where those are about 2 μB or less. Plain r²SCAN also gives moments, small or large, to many metals that have no magnetic order."], "caution": "Some of these results are doubtful; see the notes after them.", "values": {"magnetic_order": "antiferromagnetic", "kind_of_order_is_decided_in_this_method": true, "net_moment_μB_per_formula_unit": 0.0, "site_moments_μB": {"Ta": [0.27, -0.27], "Fe": [2.69, -2.69]}, "with_spin_orbit": {"sizes_of_spin_moments_μB": {"Ta": 0.26, "Fe": 2.68}}, "without_it_on_the_same_k_points": {"sizes_of_spin_moments_μB": {"Ta": 0.27, "Fe": 2.66}}, "list_of_orders": [{"order": "the ground state's order (spins opposed in none of the Fe–Fe pairs at 3.85 Å and all at 3.99 Å)", "energy_meV_per_magnetic_atom": -117}, {"order": "spins opposed in all of the Fe–Fe pairs at 3.85 Å and none at 3.99 Å", "energy_meV_per_magnetic_atom": -83}, {"order": "spins opposed in half of the Fe–Fe pairs at 3.85 Å and all at 3.99 Å", "energy_meV_per_magnetic_atom": -18.4}, {"order": "parallel spins on Fe with Ta opposed", "energy_meV_per_magnetic_atom": 0}]}, "structure": {"cell": {"a": 3.871, "c": 3.958}, "sites": [["Ta", "1a", 0, 0, 0], ["Fe", "1c", 0.5, 0.5, 0], ["Pt", "2e", 0, 0.5, 0.5]], "relaxed_in": "r²SCAN", "starting_structure": "a calculated one from the Alexandria database"}, "ground_state": {"method": "r²SCAN", "program": "dft", "energy_above_hull_meV_per_atom": 97}, "notes_on_the_results": {"notes": ["By their coarse meshes of k-points, the list's energies can be several meV off.", "Another structure of this formula, one from Alexandria in space group I4/mmm, lies 96 meV per atom below the crystal.", "Spins are parallel out to 3.87 Å, and opposed in all of the Fe–Fe pairs at 3.96 Å and in none at 5.47 Å. The spins form alternating (001) layers, 4.0 Å apart.", "This is the lowest state found from 12 collinear starts. The list's distances and energies, per Fe, are from rougher runs with fewer k-points, on the structure relaxed from parallel spins. With the two compared states relaxed and with the full k-points, this state lies 119 meV per Fe below the state whose large Fe spins are parallel. The list leaves out further states, from +5.3 up."]}}